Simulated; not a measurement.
{"material": "amorphous Si₀.₈Er₀.₂O₁.₉ on GaN", "family": "amorphous insulators on GaN and silicon carbide", "design": {"channel": "GaN", "host": "Si", "guest": "Er", "share": 0.2, "nitrogen": 0}, "what": "one periodic stack of amorphous Si₀.₈Er₀.₂O₁.₉ and GaN(0001), with two interfaces", "formula": "Er8Ga120H18N120O85Si32", "method": "Quenched from the melt with the learned potential PET-MAD, and partly relaxed in r²SCAN (our DFT code) with the channel's inner planes held. The barriers use this stack's line-up, HSE06 edges for the channel, and dielectric-dependent PBE0 edges for the vibrating glass. The channel is two mirrored halves, whose backs are capped with hydrogen and face each other across a gap.", "check_against_measurements": {"summary": "Barriers for holes were compared with 18 photoemission values from three groups, mostly of simple oxides on GaN. A change of insulator within one group's values was 0.63 eV off, against 1.03 eV for predicting no change, but among the metal oxides alone it was hardly better than predicting no change. Barriers for electrons failed the same check (1.6 eV off, no better than no change), and oxynitrides, the interface's own dipole and the other properties are unchecked.", "properties": {"barrier for holes": {"bar": "missed, with an error in a change of 0.63 eV, where 0.5 was allowed and predicting no change gives 1.03", "least_change_taken_as_resolved": "0.65 eV"}}, "failed": {"barrier for electrons": "an error in a change of 1.63 eV, against a bar of 0.50 and 1.60 for predicting no change"}}, "known_limit": "Against 12 measured cases on GaN and SiC, ten of this method's conduction edges were within about 0.8 eV, as often high as low. MgO's was about 3 eV too low, and that of an oxide of Al and Ti 1.5 eV too high. So a change in the barrier for electrons between insulators was no better than predicting none. Where our DFT code holds a lanthanide's 4f shell in the core, it uses pslibrary's PAW files with an added f projector. That projector was set by agreement with VASP, so a repeat in VASP isn't wholly independent.", "caveats": ["The learned potential treated Er as Y. DFT has Er with its 4f shell in the core, so the edges leave out any 4f levels.", "By our own rule, a cell is partly crystallised if its cations' strongest Bragg peak is over half a perfect crystal's. Glassy ones have 0.15 to 0.4 of it, and some lie between.", "The hybrid's gaps of these glasses can miss those of real films by about 2 eV either way. Silica's is 9.9 eV against a measured 8.9 (Afanas'ev and Stesmans, 2000), and MgO's barriers on GaN are 2.3 eV for holes and 0.1 for electrons, against a measured 1.2 and 2.8 (Supardan and colleagues, 2019)."], "against_photoemission": "This very pair wasn't compared. In the check's SiO₂ on GaN, the barrier for holes is within 0.1 eV of the median of 2 series of measurements (whose values span 1.2 eV). This design may miss by another amount.", "quench_ps": 13.8, "partly_crystallised": false, "strongest_bragg_peak_of_the_cations": 0.256, "barriers_ev": {"electrons": 4.236, "holes": 0.987}, "r2scan_gap_at_one_k_point_ev": 0.967, "largest_force_left_ev_angstrom": 0.117, "structure_from_learned_potential": {"lattice_angstrom": [[9.567, 5.524, 0.0], [-9.567, 5.524, 0.0], [0.0, 0.0, 46.856]], "sites_fractional": [["Ga", 0.9994, 0.5021, 0.5965], ["Ga", 0.1572, 0.8354, 0.5978], ["Ga", 0.9945, 0.0009, 0.5958], ["Ga", 0.1676, 0.3378, 0.599], ["Ga", 0.3313, 0.6708, 0.5963], ["Ga", 0.3377, 0.1636, 0.5983], ["Ga", 0.4961, 0.4961, 0.5999], ["Ga", 0.6584, 0.8311, 0.5988], ["Ga", 0.4912, 0.0089, 0.5952], ["Ga", 0.6658, 0.3442, 0.6013], ["Ga", 0.8298, 0.6682, 0.5992], ["Ga", 0.8306, 0.1654, 0.5986], ["N", 0.1661, 0.6727, 0.5843], ["N", 0.3232, 0.9942, 0.5823], ["N", 0.1687, 0.1696, 0.5872], ["N", 0.3325, 0.5028, 0.5852], ["N", 0.4957, 0.8408, 0.5849], ["N", 0.4981, 0.333, 0.5844], ["N", 0.6603, 0.6647, 0.5858], ["N", 0.8253, 0.9971, 0.5844], ["N", 0.665, 0.1733, 0.5874], ["N", 0.8336, 0.5037, 0.585], ["N", 0.993, 0.8348, 0.5831], ["N", 0.9984, 0.3309, 0.5849], ["Ga", 0.1667, 0.6682, 0.5428], ["Ga", 0.3314, 0.9989, 0.5418], ["Ga", 0.1679, 0.1675, 0.5437], ["Ga", 0.3339, 0.4999, 0.5433], ["Ga", 0.4997, 0.8342, 0.5428], ["Ga", 0.5005, 0.3336, 0.5434], ["Ga", 0.666, 0.666, 0.5439], ["Ga", 0.8317, 0.9991, 0.5429], ["Ga", 0.6673, 0.169, 0.5438], ["Ga", 0.8329, 0.5006, 0.5435], ["Ga", 0.9989, 0.8327, 0.5425], ["Ga", 0.0002, 0.3329, 0.5432], ["N", 0.0, 0.5, 0.5297], ["N", 0.1667, 0.8333, 0.5297], ["N", 0.0, 0.0, 0.5297], ["N", 0.1667, 0.3333, 0.5297], ["N", 0.3333, 0.6667, 0.5297], ["N", 0.3333, 0.1667, 0.5297], ["N", 0.5, 0.5, 0.5297], ["N", 0.6667, 0.8333, 0.5297], ["N", 0.5, 0.0, 0.5297], ["N", 0.6667, 0.3333, 0.5297], ["N", 0.8333, 0.6667, 0.5297], ["N", 0.8333, 0.1667, 0.5297], ["Ga", 0.0, 0.5, 0.4879], ["Ga", 0.1667, 0.8333, 0.4879], ["Ga", 0.0, 0.0, 0.4879], ["Ga", 0.1667, 0.3333, 0.4879], ["Ga", 0.3333, 0.6667, 0.4879], ["Ga", 0.3333, 0.1667, 0.4879], ["Ga", 0.5, 0.5, 0.4879], ["Ga", 0.6667, 0.8333, 0.4879], ["Ga", 0.5, 0.0, 0.4879], ["Ga", 0.6667, 0.3333, 0.4879], ["Ga", 0.8333, 0.6667, 0.4879], ["Ga", 0.8333, 0.1667, 0.4879], ["N", 0.1667, 0.6667, 0.4743], ["N", 0.3333, 1.0, 0.4743], ["N", 0.1667, 0.1667, 0.4743], ["N", 0.3333, 0.5, 0.4743], ["N", 0.5, 0.8333, 0.4743], ["N", 0.5, 0.3333, 0.4743], ["N", 0.6667, 0.6667, 0.4743], ["N", 0.8333, 1.0, 0.4743], ["N", 0.6667, 0.1667, 0.4743], ["N", 0.8333, 0.5, 0.4743], ["N", 0.0, 0.8333, 0.4743], ["N", 1.0, 0.3333, 0.4743], ["Ga", 0.1667, 0.6667, 0.4325], ["Ga", 0.3333, 1.0, 0.4325], ["Ga", 0.1667, 0.1667, 0.4325], ["Ga", 0.3333, 0.5, 0.4325], ["Ga", 0.5, 0.8333, 0.4325], ["Ga", 0.5, 0.3333, 0.4325], ["Ga", 0.6667, 0.6667, 0.4325], ["Ga", 0.8333, 1.0, 0.4325], ["Ga", 0.6667, 0.1667, 0.4325], ["Ga", 0.8333, 0.5, 0.4325], ["Ga", 0.0, 0.8333, 0.4325], ["Ga", 1.0, 0.3333, 0.4325], ["N", 0.0, 0.5, 0.4189], ["N", 0.1667, 0.8333, 0.4189], ["N", 0.0, 0.0, 0.4189], ["N", 0.1667, 0.3333, 0.4189], ["N", 0.3333, 0.6667, 0.4189], ["N", 0.3333, 0.1667, 0.4189], ["N", 0.5, 0.5, 0.4189], ["N", 0.6667, 0.8333, 0.4189], ["N", 0.5, 0.0, 0.4189], ["N", 0.6667, 0.3333, 0.4189], ["N", 0.8333, 0.6667, 0.4189], ["N", 0.8333, 0.1667, 0.4189], ["Ga", 0.0, 0.5, 0.3771], ["Ga", 0.1667, 0.8333, 0.3771], ["Ga", 0.0, 0.0, 0.3771], ["Ga", 0.1667, 0.3333, 0.3771], ["Ga", 0.3333, 0.6667, 0.3771], ["Ga", 0.3333, 0.1667, 0.3771], ["Ga", 0.5, 0.5, 0.3771], ["Ga", 0.6667, 0.8333, 0.3771], ["Ga", 0.5, 0.0, 0.3771], ["Ga", 0.6667, 0.3333, 0.3771], ["Ga", 0.8333, 0.6667, 0.3771], ["Ga", 0.8333, 0.1667, 0.3771], ["N", 0.1667, 0.6667, 0.3634], ["N", 0.3333, 1.0, 0.3634], ["N", 0.1667, 0.1667, 0.3634], ["N", 0.3333, 0.5, 0.3634], ["N", 0.5, 0.8333, 0.3634], ["N", 0.5, 0.3333, 0.3634], ["N", 0.6667, 0.6667, 0.3634], ["N", 0.8333, 1.0, 0.3634], ["N", 0.6667, 0.1667, 0.3634], ["N", 0.8333, 0.5, 0.3634], ["N", 0.0, 0.8333, 0.3634], ["N", 1.0, 0.3333, 0.3634], ["H", 0.3333, 1.0, 0.3417], ["H", 0.1667, 0.1667, 0.3417], ["H", 0.3333, 0.5, 0.3417], ["H", 0.5, 0.8333, 0.3417], ["H", 0.6667, 0.6667, 0.3417], ["H", 0.6667, 0.1667, 0.3417], ["H", 0.8333, 0.5, 0.3417], ["H", 0.0, 0.8333, 0.3417], ["H", 1.0, 0.3333, 0.3417], ["Ga", 0.0025, 0.4997, 0.9984], ["Ga", 0.1634, 0.8269, 0.9975], ["Ga", 0.9966, 0.9954, 0.9996], ["Ga", 0.1731, 0.3335, 0.9991], ["Ga", 0.3358, 0.6617, 0.9996], ["Ga", 0.3409, 0.1641, 0.0002], ["Ga", 0.5067, 0.4983, 0.005], ["Ga", 0.6693, 0.8319, 0.001], ["Ga", 0.501, 0.9942, 0.0017], ["Ga", 0.6691, 0.3282, 0.0001], ["Ga", 0.8314, 0.6651, 0.0017], ["Ga", 0.835, 0.1645, 0.0012], ["N", 0.1697, 0.6649, 0.0126], ["N", 0.3288, 0.9926, 0.0135], ["N", 0.1697, 0.1641, 0.0111], ["N", 0.3337, 0.4953, 0.0149], ["N", 0.4996, 0.8274, 0.0138], ["N", 0.5034, 0.328, 0.015], ["N", 0.669, 0.6682, 0.016], ["N", 0.8367, 0.9991, 0.0153], ["N", 0.6691, 0.1631, 0.0148], ["N", 0.8349, 0.4972, 0.013], ["N", 0.0012, 0.8326, 0.0132], ["N", 0.0063, 0.3347, 0.0122], ["Ga", 0.1673, 0.667, 0.0546], ["Ga", 0.3319, 0.9982, 0.0551], ["Ga", 0.1671, 0.1664, 0.0547], ["Ga", 0.3325, 0.4996, 0.056], ["Ga", 0.4999, 0.8322, 0.0554], ["Ga", 0.5005, 0.3317, 0.0562], ["Ga", 0.6677, 0.668, 0.0567], ["Ga", 0.8339, 0.9998, 0.0559], ["Ga", 0.6671, 0.1663, 0.0558], ["Ga", 0.8336, 0.4992, 0.0551], ["Ga", 0.0009, 0.8338, 0.055], ["Ga", 0.0012, 0.3341, 0.0548], ["N", 0.0, 0.5, 0.0691], ["N", 0.1667, 0.8333, 0.0691], ["N", 0.0, 0.0, 0.0691], ["N", 0.1667, 0.3333, 0.0691], ["N", 0.3333, 0.6667, 0.0691], ["N", 0.3333, 0.1667, 0.0691], ["N", 0.5, 0.5, 0.0691], ["N", 0.6667, 0.8333, 0.0691], ["N", 0.5, 0.0, 0.0691], ["N", 0.6667, 0.3333, 0.0691], ["N", 0.8333, 0.6667, 0.0691], ["N", 0.8333, 0.1667, 0.0691], ["Ga", 0.0, 0.5, 0.1109], ["Ga", 0.1667, 0.8333, 0.1109], ["Ga", 0.0, 0.0, 0.1109], ["Ga", 0.1667, 0.3333, 0.1109], ["Ga", 0.3333, 0.6667, 0.1109], ["Ga", 0.3333, 0.1667, 0.1109], ["Ga", 0.5, 0.5, 0.1109], ["Ga", 0.6667, 0.8333, 0.1109], ["Ga", 0.5, 0.0, 0.1109], ["Ga", 0.6667, 0.3333, 0.1109], ["Ga", 0.8333, 0.6667, 0.1109], ["Ga", 0.8333, 0.1667, 0.1109], ["N", 0.1667, 0.6667, 0.1245], ["N", 0.3333, 1.0, 0.1245], ["N", 0.1667, 0.1667, 0.1245], ["N", 0.3333, 0.5, 0.1245], ["N", 0.5, 0.8333, 0.1245], ["N", 0.5, 0.3333, 0.1245], ["N", 0.6667, 0.6667, 0.1245], ["N", 0.8333, 1.0, 0.1245], ["N", 0.6667, 0.1667, 0.1245], ["N", 0.8333, 0.5, 0.1245], ["N", 0.0, 0.8333, 0.1245], ["N", 1.0, 0.3333, 0.1245], ["Ga", 0.1667, 0.6667, 0.1663], ["Ga", 0.3333, 1.0, 0.1663], ["Ga", 0.1667, 0.1667, 0.1663], ["Ga", 0.3333, 0.5, 0.1663], ["Ga", 0.5, 0.8333, 0.1663], ["Ga", 0.5, 0.3333, 0.1663], ["Ga", 0.6667, 0.6667, 0.1663], ["Ga", 0.8333, 1.0, 0.1663], ["Ga", 0.6667, 0.1667, 0.1663], ["Ga", 0.8333, 0.5, 0.1663], ["Ga", 0.0, 0.8333, 0.1663], ["Ga", 1.0, 0.3333, 0.1663], ["N", 0.0, 0.5, 0.1799], ["N", 0.1667, 0.8333, 0.1799], ["N", 0.0, 0.0, 0.1799], ["N", 0.1667, 0.3333, 0.1799], ["N", 0.3333, 0.6667, 0.1799], ["N", 0.3333, 0.1667, 0.1799], ["N", 0.5, 0.5, 0.1799], ["N", 0.6667, 0.8333, 0.1799], ["N", 0.5, 0.0, 0.1799], ["N", 0.6667, 0.3333, 0.1799], ["N", 0.8333, 0.6667, 0.1799], ["N", 0.8333, 0.1667, 0.1799], ["Ga", 0.0, 0.5, 0.2217], ["Ga", 0.1667, 0.8333, 0.2217], ["Ga", 0.0, 0.0, 0.2217], ["Ga", 0.1667, 0.3333, 0.2217], ["Ga", 0.3333, 0.6667, 0.2217], ["Ga", 0.3333, 0.1667, 0.2217], ["Ga", 0.5, 0.5, 0.2217], ["Ga", 0.6667, 0.8333, 0.2217], ["Ga", 0.5, 0.0, 0.2217], ["Ga", 0.6667, 0.3333, 0.2217], ["Ga", 0.8333, 0.6667, 0.2217], ["Ga", 0.8333, 0.1667, 0.2217], ["N", 0.1667, 0.6667, 0.2354], ["N", 0.3333, 1.0, 0.2354], ["N", 0.1667, 0.1667, 0.2354], ["N", 0.3333, 0.5, 0.2354], ["N", 0.5, 0.8333, 0.2354], ["N", 0.5, 0.3333, 0.2354], ["N", 0.6667, 0.6667, 0.2354], ["N", 0.8333, 1.0, 0.2354], ["N", 0.6667, 0.1667, 0.2354], ["N", 0.8333, 0.5, 0.2354], ["N", 0.0, 0.8333, 0.2354], ["N", 1.0, 0.3333, 0.2354], ["H", 0.3333, 1.0, 0.2571], ["H", 0.1667, 0.1667, 0.2571], ["H", 0.3333, 0.5, 0.2571], ["H", 0.5, 0.8333, 0.2571], ["H", 0.6667, 0.6667, 0.2571], ["H", 0.6667, 0.1667, 0.2571], ["H", 0.8333, 0.5, 0.2571], ["H", 0.0, 0.8333, 0.2571], ["H", 1.0, 0.3333, 0.2571], ["Si", 0.9902, 0.8511, 0.6489], ["O", 0.8879, 0.6611, 0.7569], ["O", 0.2761, 0.074, 0.9027], ["O", 0.661, 0.3003, 0.7861], ["Si", 0.478, 0.761, 0.6576], ["O", 0.0677, 0.4783, 0.739], ["O", 0.4161, 0.867, 0.8191], ["O", 0.0694, 0.2066, 0.903], ["O", 0.6964, 0.8669, 0.9629], ["O", 0.8039, 0.6722, 0.9641], ["O", 0.8522, 0.1524, 0.9629], ["Er", 0.0933, 0.7088, 0.749], ["O", 0.365, 0.7425, 0.8693], ["O", 0.2034, 0.468, 0.8753], ["Si", 0.233, 0.6014, 0.8567], ["O", 0.0112, 0.3681, 0.8327], ["Er", 0.0966, 0.4461, 0.7888], ["O", 0.2405, 0.1793, 0.6573], ["Si", 0.1997, 0.2907, 0.6703], ["O", 0.8941, 0.292, 0.9065], ["O", 0.3084, 0.0022, 0.6828], ["O", 0.4295, 0.3229, 0.7739], ["O", 0.0445, 0.0271, 0.8377], ["Er", 0.2832, 0.5675, 0.7212], ["O", 0.8877, 0.7737, 0.8095], ["Si", 0.5091, 0.1479, 0.9508], ["O", 0.8867, 0.2576, 0.7739], ["O", 0.8119, 0.9588, 0.6795], ["O", 0.5573, 0.5187, 0.8698], ["O", 0.6455, 0.2898, 0.9617], ["Si", 0.5973, 0.6356, 0.7026], ["O", 0.4932, 0.2725, 0.6754], ["Si", 0.8025, 0.6835, 0.7813], ["O", 0.7526, 0.7532, 0.7106], ["Si", 0.7517, 0.0426, 0.8391], ["Si", 0.589, 0.7454, 0.7572], ["O", 0.593, 0.8639, 0.7362], ["O", 0.1852, 0.3792, 0.6406], ["O", 0.2706, 0.4455, 0.7592], ["Si", 0.5707, 0.3749, 0.7932], ["O", 0.9925, 0.0066, 0.7822], ["O", 0.5005, 0.0236, 0.7173], ["O", 0.1774, 0.1907, 0.7501], ["Si", 0.8271, 0.0047, 0.9505], ["O", 0.197, 0.2986, 0.8027], ["O", 0.2456, 0.6931, 0.7767], ["Si", 0.5698, 0.5583, 0.9029], ["O", 0.4906, 0.0055, 0.9634], ["O", 0.4891, 0.7194, 0.7842], ["O", 0.044, 0.5173, 0.6336], ["Si", 0.5744, 0.4202, 0.6582], ["O", 0.98, 0.0079, 0.9586], ["Er", 0.125, 0.4416, 0.9184], ["O", 0.2289, 0.3544, 0.9559], ["O", 0.6147, 0.9463, 0.858], ["Si", 0.4225, 0.1107, 0.8899], ["O", 0.9083, 0.6168, 0.9208], ["Si", 0.9074, 0.0774, 0.6571], ["Si", 0.1688, 0.5212, 0.6507], ["Si", 0.2787, 0.3161, 0.773], ["O", 0.8723, 0.1249, 0.8639], ["O", 0.7371, 0.7768, 0.7679], ["O", 0.7952, 0.9526, 0.8194], ["O", 0.9917, 0.8688, 0.683], ["Si", 0.3834, 0.5074, 0.9518], ["O", 0.2872, 0.5941, 0.8231], ["Si", 0.3741, 0.914, 0.6976], ["O", 0.5348, 0.1412, 0.9163], ["O", 0.3663, 0.1598, 0.9596], ["O", 0.6891, 0.4143, 0.6375], ["O", 0.8519, 0.719, 0.6367], ["Si", 0.904, 0.1545, 0.8978], ["O", 0.52, 0.609, 0.734], ["Si", 0.6275, 0.0271, 0.735], ["O", 0.0305, 0.196, 0.6773], ["Si", 0.9619, 0.4871, 0.8366], ["O", 0.7237, 0.148, 0.82], ["O", 0.3416, 0.6219, 0.961], ["O", 0.6053, 0.8144, 0.6361], ["O", 0.4447, 0.8766, 0.6697], ["O", 0.414, 0.002, 0.8664], ["O", 0.4189, 0.5196, 0.9172], ["Er", 0.7485, 0.3684, 0.897], ["O", 0.2689, 0.7739, 0.7143], ["Er", 0.1192, 0.2467, 0.8466], ["O", 0.0961, 0.6173, 0.8536], ["O", 0.9747, 0.9944, 0.6368], ["Er", 0.1794, 0.1353, 0.9325], ["O", 0.6655, 0.5403, 0.7906], ["O", 0.8138, 0.0138, 0.9161], ["O", 0.8408, 0.1429, 0.6369], ["Si", 0.9358, 0.9386, 0.8137], ["O", 0.4085, 0.1171, 0.6303], ["O", 0.2772, 0.3821, 0.6969], ["Si", 0.8825, 0.8969, 0.7015], ["O", 0.4936, 0.6752, 0.6841], ["O", 0.5149, 0.3446, 0.8255], ["Er", 0.9799, 0.2514, 0.7315], ["Si", 0.3628, 0.7262, 0.8003], ["O", 0.7725, 0.1302, 0.7197], ["O", 0.6419, 0.4736, 0.9198], ["Si", 0.7305, 0.2003, 0.7871], ["Si", 0.4507, 0.8901, 0.8533], ["O", 0.826, 0.4362, 0.8567], ["O", 0.5087, 0.5015, 0.9664], ["O", 0.4754, 0.4563, 0.638], ["O", 0.1171, 0.7935, 0.959], ["O", 0.708, 0.7067, 0.9125], ["Si", 0.7743, 0.6286, 0.9322], ["O", 0.9653, 0.5336, 0.8039], ["O", 0.6233, 0.0663, 0.768], ["O", 0.1437, 0.9264, 0.7488], ["O", 0.1574, 0.5283, 0.6833], ["O", 0.3124, 0.2903, 0.8637], ["Si", 0.3616, 0.1357, 0.6625], ["Si", 0.4707, 0.3577, 0.8568], ["O", 0.3282, 0.6528, 0.638], ["O", 0.9644, 0.0047, 0.727], ["O", 0.0109, 0.5121, 0.959], ["O", 0.5262, 0.2685, 0.8761], ["Si", 0.0569, 0.6546, 0.9394], ["Si", 0.0764, 0.0207, 0.7533], ["O", 0.1514, 0.6431, 0.9153], ["O", 0.6235, 0.5275, 0.685], ["O", 0.1318, 0.8696, 0.6353]]}, "structure_after_r2scan": {"lattice_angstrom": [[9.567, 5.524, 0.0], [-9.567, 5.524, 0.0], [0.0, 0.0, 46.856]], "sites_fractional": [["Ga", 0.001, 0.5024, 0.5971], ["Ga", 0.1584, 0.8355, 0.5979], ["Ga", 0.9956, 0.001, 0.5963], ["Ga", 0.1686, 0.3381, 0.5994], ["Ga", 0.3327, 0.6717, 0.5967], ["Ga", 0.3388, 0.1633, 0.5985], ["Ga", 0.4973, 0.4962, 0.6003], ["Ga", 0.6594, 0.8317, 0.5988], ["Ga", 0.4906, 0.0116, 0.5975], ["Ga", 0.6677, 0.3448, 0.6015], ["Ga", 0.831, 0.6686, 0.5996], ["Ga", 0.8321, 0.1654, 0.5993], ["N", 0.1674, 0.673, 0.5844], ["N", 0.3237, 0.9948, 0.5823], ["N", 0.1699, 0.1702, 0.5873], ["N", 0.3336, 0.5034, 0.5854], ["N", 0.4962, 0.8429, 0.5855], ["N", 0.4991, 0.3329, 0.5846], ["N", 0.6614, 0.6649, 0.5859], ["N", 0.8268, 0.9975, 0.5846], ["N", 0.6663, 0.1732, 0.5878], ["N", 0.8358, 0.5047, 0.5851], ["N", 0.994, 0.8353, 0.5833], ["N", 0.9996, 0.3311, 0.5851], ["Ga", 0.1669, 0.6683, 0.543], ["Ga", 0.3317, 0.9988, 0.542], ["Ga", 0.1681, 0.1677, 0.5439], ["Ga", 0.3341, 0.5001, 0.5436], ["Ga", 0.4996, 0.835, 0.5433], ["Ga", 0.5006, 0.3337, 0.5436], ["Ga", 0.6662, 0.6659, 0.5441], ["Ga", 0.832, 0.9993, 0.5432], ["Ga", 0.6671, 0.1687, 0.5443], ["Ga", 0.8333, 0.5009, 0.5437], ["Ga", 0.999, 0.8328, 0.5427], ["Ga", 0.0002, 0.3329, 0.5435], ["N", 0.0, 0.5, 0.5297], ["N", 0.1667, 0.8333, 0.5297], ["N", 0.0, 0.0, 0.5297], ["N", 0.1667, 0.3333, 0.5297], ["N", 0.3333, 0.6667, 0.5297], ["N", 0.3333, 0.1667, 0.5297], ["N", 0.5, 0.5, 0.5297], ["N", 0.6667, 0.8333, 0.5297], ["N", 0.5, 0.0, 0.5297], ["N", 0.6667, 0.3333, 0.5297], ["N", 0.8333, 0.6667, 0.5297], ["N", 0.8333, 0.1667, 0.5297], ["Ga", 0.0, 0.5, 0.4879], ["Ga", 0.1667, 0.8333, 0.4879], ["Ga", 0.0, 0.0, 0.4879], ["Ga", 0.1667, 0.3333, 0.4879], ["Ga", 0.3333, 0.6667, 0.4879], ["Ga", 0.3333, 0.1667, 0.4879], ["Ga", 0.5, 0.5, 0.4879], ["Ga", 0.6667, 0.8333, 0.4879], ["Ga", 0.5, 0.0, 0.4879], ["Ga", 0.6667, 0.3333, 0.4879], ["Ga", 0.8333, 0.6667, 0.4879], ["Ga", 0.8333, 0.1667, 0.4879], ["N", 0.1667, 0.6667, 0.4743], ["N", 0.3333, 1.0, 0.4743], ["N", 0.1667, 0.1667, 0.4743], ["N", 0.3333, 0.5, 0.4743], ["N", 0.5, 0.8333, 0.4743], ["N", 0.5, 0.3333, 0.4743], ["N", 0.6667, 0.6667, 0.4743], ["N", 0.8333, 1.0, 0.4743], ["N", 0.6667, 0.1667, 0.4743], ["N", 0.8333, 0.5, 0.4743], ["N", 0.0, 0.8333, 0.4743], ["N", 1.0, 0.3333, 0.4743], ["Ga", 0.1667, 0.6667, 0.4325], ["Ga", 0.3333, 1.0, 0.4325], ["Ga", 0.1667, 0.1667, 0.4325], ["Ga", 0.3333, 0.5, 0.4325], ["Ga", 0.5, 0.8333, 0.4325], ["Ga", 0.5, 0.3333, 0.4325], ["Ga", 0.6667, 0.6667, 0.4325], ["Ga", 0.8333, 1.0, 0.4325], ["Ga", 0.6667, 0.1667, 0.4325], ["Ga", 0.8333, 0.5, 0.4325], ["Ga", 0.0, 0.8333, 0.4325], ["Ga", 1.0, 0.3333, 0.4325], ["N", 0.0, 0.5, 0.4189], ["N", 0.1667, 0.8333, 0.4189], ["N", 0.0, 0.0, 0.4189], ["N", 0.1667, 0.3333, 0.4189], ["N", 0.3333, 0.6667, 0.4189], ["N", 0.3333, 0.1667, 0.4189], ["N", 0.5, 0.5, 0.4189], ["N", 0.6667, 0.8333, 0.4189], ["N", 0.5, 0.0, 0.4189], ["N", 0.6667, 0.3333, 0.4189], ["N", 0.8333, 0.6667, 0.4189], ["N", 0.8333, 0.1667, 0.4189], ["Ga", 0.0, 0.5, 0.3771], ["Ga", 0.1667, 0.8333, 0.3771], ["Ga", 0.0, 0.0, 0.3771], ["Ga", 0.1667, 0.3333, 0.3771], ["Ga", 0.3333, 0.6667, 0.3771], ["Ga", 0.3333, 0.1667, 0.3771], ["Ga", 0.5, 0.5, 0.3771], ["Ga", 0.6667, 0.8333, 0.3771], ["Ga", 0.5, 0.0, 0.3771], ["Ga", 0.6667, 0.3333, 0.3771], ["Ga", 0.8333, 0.6667, 0.3771], ["Ga", 0.8333, 0.1667, 0.3771], ["N", 0.1667, 0.6667, 0.3634], ["N", 0.3333, 1.0, 0.3634], ["N", 0.1667, 0.1667, 0.3634], ["N", 0.3333, 0.5, 0.3634], ["N", 0.5, 0.8333, 0.3634], ["N", 0.5, 0.3333, 0.3634], ["N", 0.6667, 0.6667, 0.3634], ["N", 0.8333, 1.0, 0.3634], ["N", 0.6667, 0.1667, 0.3634], ["N", 0.8333, 0.5, 0.3634], ["N", 0.0, 0.8333, 0.3634], ["N", 1.0, 0.3333, 0.3634], ["H", 0.3333, 1.0, 0.3417], ["H", 0.1667, 0.1667, 0.3417], ["H", 0.3333, 0.5, 0.3417], ["H", 0.5, 0.8333, 0.3417], ["H", 0.6667, 0.6667, 0.3417], ["H", 0.6667, 0.1667, 0.3417], ["H", 0.8333, 0.5, 0.3417], ["H", 0.0, 0.8333, 0.3417], ["H", 1.0, 0.3333, 0.3417], ["Ga", 0.0027, 0.5001, 0.9984], ["Ga", 0.1628, 0.8271, 0.9976], ["Ga", 0.9973, 0.9972, 0.9993], ["Ga", 0.1728, 0.3349, 0.9989], ["Ga", 0.336, 0.6631, 0.9995], ["Ga", 0.3404, 0.165, 1.0], ["Ga", 0.5065, 0.4994, 0.0048], ["Ga", 0.6704, 0.8341, 0.0004], ["Ga", 0.5009, 0.9963, 0.0011], ["Ga", 0.6688, 0.3296, 0.0001], ["Ga", 0.8315, 0.6661, 0.0017], ["Ga", 0.8349, 0.1658, 0.0011], ["N", 0.17, 0.6657, 0.0128], ["N", 0.3287, 0.9936, 0.0134], ["N", 0.17, 0.1657, 0.0111], ["N", 0.3337, 0.4964, 0.0149], ["N", 0.5005, 0.8296, 0.0134], ["N", 0.5029, 0.3291, 0.015], ["N", 0.6689, 0.6696, 0.0158], ["N", 0.8375, 0.0004, 0.0152], ["N", 0.6691, 0.1644, 0.0148], ["N", 0.8352, 0.4983, 0.013], ["N", 0.0012, 0.834, 0.0132], ["N", 0.0063, 0.3353, 0.0124], ["Ga", 0.1673, 0.667, 0.0546], ["Ga", 0.3319, 0.9984, 0.0549], ["Ga", 0.167, 0.1667, 0.0545], ["Ga", 0.3324, 0.4996, 0.0559], ["Ga", 0.5001, 0.8326, 0.0551], ["Ga", 0.5005, 0.3319, 0.056], ["Ga", 0.6676, 0.6683, 0.0564], ["Ga", 0.8339, 0.9999, 0.0558], ["Ga", 0.667, 0.1664, 0.0557], ["Ga", 0.8336, 0.4994, 0.055], ["Ga", 0.0008, 0.8341, 0.0549], ["Ga", 0.0012, 0.3341, 0.0547], ["N", 0.0, 0.5, 0.0691], ["N", 0.1667, 0.8333, 0.0691], ["N", 0.0, 0.0, 0.0691], ["N", 0.1667, 0.3333, 0.0691], ["N", 0.3333, 0.6667, 0.0691], ["N", 0.3333, 0.1667, 0.0691], ["N", 0.5, 0.5, 0.0691], ["N", 0.6667, 0.8333, 0.0691], ["N", 0.5, 0.0, 0.0691], ["N", 0.6667, 0.3333, 0.0691], ["N", 0.8333, 0.6667, 0.0691], ["N", 0.8333, 0.1667, 0.0691], ["Ga", 0.0, 0.5, 0.1109], ["Ga", 0.1667, 0.8333, 0.1109], ["Ga", 0.0, 0.0, 0.1109], ["Ga", 0.1667, 0.3333, 0.1109], ["Ga", 0.3333, 0.6667, 0.1109], ["Ga", 0.3333, 0.1667, 0.1109], ["Ga", 0.5, 0.5, 0.1109], ["Ga", 0.6667, 0.8333, 0.1109], ["Ga", 0.5, 0.0, 0.1109], ["Ga", 0.6667, 0.3333, 0.1109], ["Ga", 0.8333, 0.6667, 0.1109], ["Ga", 0.8333, 0.1667, 0.1109], ["N", 0.1667, 0.6667, 0.1245], ["N", 0.3333, 1.0, 0.1245], ["N", 0.1667, 0.1667, 0.1245], ["N", 0.3333, 0.5, 0.1245], ["N", 0.5, 0.8333, 0.1245], ["N", 0.5, 0.3333, 0.1245], ["N", 0.6667, 0.6667, 0.1245], ["N", 0.8333, 1.0, 0.1245], ["N", 0.6667, 0.1667, 0.1245], ["N", 0.8333, 0.5, 0.1245], ["N", 0.0, 0.8333, 0.1245], ["N", 1.0, 0.3333, 0.1245], ["Ga", 0.1667, 0.6667, 0.1663], ["Ga", 0.3333, 1.0, 0.1663], ["Ga", 0.1667, 0.1667, 0.1663], ["Ga", 0.3333, 0.5, 0.1663], ["Ga", 0.5, 0.8333, 0.1663], ["Ga", 0.5, 0.3333, 0.1663], ["Ga", 0.6667, 0.6667, 0.1663], ["Ga", 0.8333, 1.0, 0.1663], ["Ga", 0.6667, 0.1667, 0.1663], ["Ga", 0.8333, 0.5, 0.1663], ["Ga", 0.0, 0.8333, 0.1663], ["Ga", 1.0, 0.3333, 0.1663], ["N", 0.0, 0.5, 0.1799], ["N", 0.1667, 0.8333, 0.1799], ["N", 0.0, 0.0, 0.1799], ["N", 0.1667, 0.3333, 0.1799], ["N", 0.3333, 0.6667, 0.1799], ["N", 0.3333, 0.1667, 0.1799], ["N", 0.5, 0.5, 0.1799], ["N", 0.6667, 0.8333, 0.1799], ["N", 0.5, 0.0, 0.1799], ["N", 0.6667, 0.3333, 0.1799], ["N", 0.8333, 0.6667, 0.1799], ["N", 0.8333, 0.1667, 0.1799], ["Ga", 0.0, 0.5, 0.2217], ["Ga", 0.1667, 0.8333, 0.2217], ["Ga", 0.0, 0.0, 0.2217], ["Ga", 0.1667, 0.3333, 0.2217], ["Ga", 0.3333, 0.6667, 0.2217], ["Ga", 0.3333, 0.1667, 0.2217], ["Ga", 0.5, 0.5, 0.2217], ["Ga", 0.6667, 0.8333, 0.2217], ["Ga", 0.5, 0.0, 0.2217], ["Ga", 0.6667, 0.3333, 0.2217], ["Ga", 0.8333, 0.6667, 0.2217], ["Ga", 0.8333, 0.1667, 0.2217], ["N", 0.1667, 0.6667, 0.2354], ["N", 0.3333, 1.0, 0.2354], ["N", 0.1667, 0.1667, 0.2354], ["N", 0.3333, 0.5, 0.2354], ["N", 0.5, 0.8333, 0.2354], ["N", 0.5, 0.3333, 0.2354], ["N", 0.6667, 0.6667, 0.2354], ["N", 0.8333, 1.0, 0.2354], ["N", 0.6667, 0.1667, 0.2354], ["N", 0.8333, 0.5, 0.2354], ["N", 0.0, 0.8333, 0.2354], ["N", 1.0, 0.3333, 0.2354], ["H", 0.3333, 1.0, 0.2571], ["H", 0.1667, 0.1667, 0.2571], ["H", 0.3333, 0.5, 0.2571], ["H", 0.5, 0.8333, 0.2571], ["H", 0.6667, 0.6667, 0.2571], ["H", 0.6667, 0.1667, 0.2571], ["H", 0.8333, 0.5, 0.2571], ["H", 0.0, 0.8333, 0.2571], ["H", 1.0, 0.3333, 0.2571], ["Si", 0.9947, 0.8513, 0.6493], ["O", 0.9144, 0.6931, 0.7582], ["O", 0.2843, 0.0983, 0.9017], ["O", 0.6647, 0.3066, 0.7827], ["Si", 0.4848, 0.7623, 0.6576], ["O", 0.0782, 0.4907, 0.739], ["O", 0.4209, 0.8781, 0.8188], ["O", 0.0767, 0.2154, 0.9021], ["O", 0.7005, 0.8711, 0.9625], ["O", 0.8023, 0.6725, 0.9642], ["O", 0.8503, 0.1546, 0.9629], ["Er", 0.1102, 0.7248, 0.7477], ["O", 0.3747, 0.7538, 0.8689], ["O", 0.2158, 0.4782, 0.8748], ["Si", 0.2441, 0.6112, 0.8559], ["O", 0.0221, 0.3781, 0.8332], ["Er", 0.1012, 0.4589, 0.7892], ["O", 0.2495, 0.1802, 0.6566], ["Si", 0.2077, 0.2907, 0.6704], ["O", 0.9014, 0.3, 0.9069], ["O", 0.3156, 0.0011, 0.6827], ["O", 0.4251, 0.323, 0.776], ["O", 0.0456, 0.0337, 0.8386], ["Er", 0.289, 0.5711, 0.721], ["O", 0.8739, 0.7754, 0.8113], ["Si", 0.5076, 0.1531, 0.9503], ["O", 0.8981, 0.2707, 0.7733], ["O", 0.8171, 0.9592, 0.6799], ["O", 0.5599, 0.5284, 0.8696], ["O", 0.6435, 0.2943, 0.9617], ["Si", 0.6012, 0.6361, 0.7028], ["O", 0.4994, 0.2713, 0.6752], ["Si", 0.8097, 0.6977, 0.7806], ["O", 0.7582, 0.7508, 0.7103], ["Si", 0.7601, 0.0593, 0.8379], ["Si", 0.5963, 0.7573, 0.7561], ["O", 0.6071, 0.8751, 0.7339], ["O", 0.1894, 0.3784, 0.6409], ["O", 0.2754, 0.454, 0.7591], ["Si", 0.5794, 0.3856, 0.7909], ["O", 0.0088, 0.0013, 0.7827], ["O", 0.5165, 0.0361, 0.716], ["O", 0.175, 0.1973, 0.7502], ["Si", 0.8301, 0.01, 0.95], ["O", 0.1903, 0.3051, 0.802], ["O", 0.2446, 0.7027, 0.7778], ["Si", 0.5706, 0.5625, 0.9028], ["O", 0.49, 0.011, 0.963], ["O", 0.4935, 0.7352, 0.7823], ["O", 0.0508, 0.5179, 0.6338], ["Si", 0.5784, 0.4206, 0.6585], ["O", 0.9842, 0.0153, 0.9584], ["Er", 0.132, 0.448, 0.9165], ["O", 0.2282, 0.3564, 0.9554], ["O", 0.6224, 0.9632, 0.8567], ["Si", 0.4279, 0.1254, 0.8888], ["O", 0.9045, 0.6112, 0.9215], ["Si", 0.9141, 0.0784, 0.6578], ["Si", 0.1747, 0.5212, 0.6512], ["Si", 0.2776, 0.3221, 0.7732], ["O", 0.8787, 0.1365, 0.8633], ["O", 0.7447, 0.7917, 0.7672], ["O", 0.806, 0.9739, 0.8173], ["O", 0.9975, 0.8698, 0.6833], ["Si", 0.3828, 0.5092, 0.9515], ["O", 0.2981, 0.6044, 0.8224], ["Si", 0.3888, 0.9197, 0.6975], ["O", 0.5359, 0.1509, 0.9159], ["O", 0.3633, 0.1625, 0.9594], ["O", 0.6927, 0.4159, 0.6375], ["O", 0.8565, 0.7187, 0.6371], ["Si", 0.9106, 0.163, 0.8972], ["O", 0.5243, 0.6164, 0.7339], ["Si", 0.644, 0.0387, 0.7336], ["O", 0.0398, 0.1945, 0.6778], ["Si", 0.9691, 0.4937, 0.8375], ["O", 0.7323, 0.1662, 0.8192], ["O", 0.3422, 0.6241, 0.961], ["O", 0.6124, 0.8147, 0.6362], ["O", 0.456, 0.8816, 0.6692], ["O", 0.4162, 0.0108, 0.8665], ["O", 0.4191, 0.5222, 0.9171], ["Er", 0.7539, 0.3739, 0.8979], ["O", 0.2889, 0.7797, 0.7149], ["Er", 0.1259, 0.2543, 0.8457], ["O", 0.1075, 0.6272, 0.8529], ["O", 0.9794, 0.9945, 0.6372], ["Er", 0.1809, 0.1442, 0.9321], ["O", 0.6693, 0.5473, 0.7832], ["O", 0.821, 0.0221, 0.9156], ["O", 0.8498, 0.1454, 0.6374], ["Si", 0.9395, 0.945, 0.8142], ["O", 0.4165, 0.1146, 0.6299], ["O", 0.2877, 0.3857, 0.6963], ["Si", 0.8875, 0.8968, 0.702], ["O", 0.4983, 0.6754, 0.6839], ["O", 0.5564, 0.3791, 0.8248], ["Er", 0.9917, 0.2656, 0.7329], ["Si", 0.3683, 0.7377, 0.7998], ["O", 0.7901, 0.1433, 0.719], ["O", 0.6397, 0.4746, 0.9196], ["Si", 0.7396, 0.2122, 0.7858], ["Si", 0.4569, 0.9021, 0.8528], ["O", 0.8387, 0.4446, 0.8591], ["O", 0.507, 0.5023, 0.9663], ["O", 0.4785, 0.4558, 0.6383], ["O", 0.1149, 0.7905, 0.9593], ["O", 0.7083, 0.7094, 0.9131], ["Si", 0.7726, 0.6282, 0.9323], ["O", 0.9633, 0.5334, 0.8048], ["O", 0.6387, 0.0742, 0.7669], ["O", 0.1644, 0.9422, 0.7458], ["O", 0.1631, 0.5295, 0.6836], ["O", 0.3251, 0.2963, 0.857], ["Si", 0.369, 0.1342, 0.6624], ["Si", 0.4867, 0.3718, 0.8546], ["O", 0.3338, 0.6539, 0.6384], ["O", 0.9673, 0.0033, 0.7276], ["O", 0.0122, 0.5108, 0.9592], ["O", 0.537, 0.2812, 0.8751], ["Si", 0.0556, 0.652, 0.9395], ["Si", 0.0857, 0.0246, 0.7527], ["O", 0.1508, 0.6442, 0.9152], ["O", 0.6246, 0.5249, 0.6856], ["O", 0.136, 0.87, 0.6354]]}, "definitions": "The barrier for holes is the channel's valence edge less the insulator's, and that for electrons is the insulator's conduction edge less the channel's. By our own rule, the glass's valence edge passes over one filled level for every 20 anions, which in oxides usually puts it 0.2 to 0.7 eV under the highest, and with nitrogen can put it further. Its conduction edge passes over up to as many empty levels that are spread over fewer than ten atoms.", "run_times": ["r²SCAN and HSE06 on the channel's crystal in our DFT code (4 atoms): 11 s on 16 vCPUs (Intel Xeon).", "melt, quench and vibrations of the glass with PET-MAD, 6 runs (116 atoms): 2,197 to 2,399 s each on 4 vCPUs (AMD EPYC).", "r²SCAN relaxation of the glass in our DFT code, 6 runs (116 atoms): 163 to 704 s each on 16 vCPUs (AMD EPYC, Intel Xeon).", "levels of the glass in our DFT code, once with HSE06 and twice with dielectric-dependent PBE0, 6 runs (116 atoms): 194 to 747 s each on 16 vCPUs (AMD EPYC, Intel Xeon).", "melt and quench of the insulator on the channel with PET-MAD, 10 runs (293 atoms): 1,230 to 1,949 s each on 16 vCPUs (AMD EPYC).", "r²SCAN relaxation of the stack in our DFT code, 10 runs (383 atoms): 354 to 1,063 s each on 16 vCPUs (AMD EPYC, Intel Xeon)."]}